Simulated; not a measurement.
{"formula": "Ca3Cu2Al7", "space_group": "R-3m", "property": "orbital make-up of the electronic states", "method": {"name": "r²SCAN, with Löwdin's projections of the states", "program": "our DFT code", "known_error": "In our tests on 61 crystals, our DFT code and VASP agreed within 0.05 eV on a centre and 1 point on a share nine times in ten, but another choice of orbitals often changes a share by 10 to 60% of itself, and typically moves a centre by 0.1 eV, or by 0.3 for an early metal's d and 0.7 for a metal's p."}, "notes": ["Our DFT code projects the states on free atoms' orbitals, made orthogonal by Löwdin's method, and our own script averages over energy, so counts and shares are approximate.", "A shell's centre is the mean energy of the middle 80% of its filled states, over all its element's atoms, and its marks are the means around their 10% and 90% points. Its count includes its share of the bonds, so a formally empty shell has one too.", "Energies are from the Fermi level, and states are counted down to −12 eV, or −17 for Al 3p. A shell may have gaps between its marks, so its centre is a mean and needn't be a level. Weight in a distant band can pull a mark far out, and the centre too.", "Densities of states are of both spins, and are converged to about 5%, except beside narrow peaks and in dips. Those at the Fermi level are averaged over about 0.1 eV, so beside a steep edge they take in its tail.", "The rest of the states lies in shells that aren't named, such as most elements' outer s, or in no orbital, as between the atoms. Most metals' empty p shells aren't projected on, so their neighbours' counts and shares take in part of that weight.", "The empty d shell of Ca is projected on for the shares, and not for the counts.", "The d shell of Ca is wide enough to take in part of the neighbours' states, so its weight at the Fermi level can be too high."], "structure": {"cell": {"a": 5.55, "c": 25.704}, "sites": [["Ca", "3a", 0, 0, 0], ["Ca", "6c", 0, 0, 0.1432], ["Cu", "6c", 0, 0, 0.3349], ["Al", "3b", 0, 0, 0.5], ["Al", "18h", 0.1649, 0.8351, 0.2567]], "relaxed_in": "r²SCAN", "starting_structure": "a calculated one from the Materials Project"}, "values": {"filled_shells": {"Cu 3d": {"electrons_per_atom": 9.7, "centre_eV": -3.66, "lower_mark_eV": -4.4, "upper_mark_eV": -2.7}, "Al 3p": {"electrons_per_atom": 2.6, "centre_eV": -2.98, "lower_mark_eV": -7.0, "upper_mark_eV": -0.6}}, "states_at_the_fermi_level_per_eV_per_atom": 0.36, "mean_states_per_eV_per_atom_in_ranges_from_the_fermi_level": {"−1.5 to 0 eV": 0.43, "−0.3 to 0 eV": 0.38, "0 to 0.3 eV": 0.34, "0 to 1.5 eV": 0.32}, "shares_at_the_fermi_level_percent": {"Al 3p": 51, "Ca 3d": 27, "Cu 3d": 3, "the rest": 19}, "states_at_the_fermi_level_per_eV_per_atom_of_its_element": {"Ca 3d": 0.4, "Cu 3d": 0.071, "Al 3p": 0.32}}, "ground_state": {"method": "r²SCAN", "program": "our DFT code", "energy_above_hull_meV_per_atom": 4, "magnetic_order": "none"}, "notes_on_the_results": {"notes": ["Within 1.5 eV of the Fermi level the density of states, per eV and atom and averaged over about 0.1 eV, is highest (0.49) at −1.05 eV. Within 1.5 eV of the Fermi level it is lowest (0.24) at +1.05 eV."]}, "run_times": {"this_property": ["Our DFT code, r²SCAN single point with density of states, 2 runs (12 atoms, 8×8×8 k-mesh, 14×14×14 k-mesh for the density of states): 18 to 33 s each on 16 vCPUs (AMD EPYC).", "Of these, the runs added for the analysis of the shells used 8.8 vCPU-minutes.", "Of these, the runs added for the analysis of the Fermi level used 4.8 vCPU-minutes."]}}